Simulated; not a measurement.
{"formula": "Hf2Ir3Sn2", "space_group": "R3m", "property": "Mössbauer parameters", "of": {"nucleus": "119Sn"}, "method": {"name": "r²SCAN", "program": "dft", "known_error": "In our tests its isomer shifts missed 27 measured ones by 0.12 mm/s on average, and its splittings were typically a quarter off, and too large for tin(II)."}, "notes": ["The parameters are for atoms at rest. Velocities are for the γ ray of 23.87 keV. The splitting has the sign of eQVzz, for the excited level's tabulated quadrupole moment Q of −132 mb (Stone, IAEA, INDC(NDS)-0833, 2021). A site's number counts its element's sites in the structure's order.", "The hyperfine field rests on the calculated magnetic order, leaves out its orbital and dipolar parts, and isn't given as a value. At Sb in Pd₂MnSb it was 15% too large (Phys. Rev. C 13, OSTI 7362589).", "The isomer shift is against CaSnO₃ or SnO₂, from the density at the nucleus by a straight line that is fitted to the measured shifts of 27 sites. How well it ranks similar crystals hasn't been tested.", "Spin–orbit coupling is left out, which can move the gradients at and beside Hf, Ir and Sn. In our tests it moved some heavy elements' by next to nothing, and Bi's in Bi₂Se₃ by over half.", "The gradients are those of the magnetic state, whose order, uneven filling of the orbitals or slight distortion can give a site a gradient or an asymmetry that the structure's symmetry forbids.", "The remaining notes are on the crystal's structure and ground state.", "The magnetic orders were compared without spin–orbit coupling, which is strong on Ir, and can change which is lowest."], "caution": "The crystal's structure or ground state is in some doubt; see the notes after the results.", "values": {"sites": {"Sn1": {"isomer_shift_mm_per_s": 1.2, "quadrupole_splitting_mm_per_s": -0.45, "Vzz_1e21_V_per_m2": 5.47, "asymmetry": 0, "Vzz_axis": "along c (towards a neighbouring Ir)", "contact_hyperfine_field_T": null}, "Sn2": {"isomer_shift_mm_per_s": 1.4, "quadrupole_splitting_mm_per_s": 0.23, "Vzz_1e21_V_per_m2": -2.72, "asymmetry": 0, "Vzz_axis": "along c (towards a neighbouring Ir)", "contact_hyperfine_field_T": null}}, "mean_isomer_shift_mm_per_s": 1.3}, "structure": {"cell": {"a": 4.527, "c": 22.179}, "sites": [["Hf", "3a", 0, 0, 0], ["Hf", "3a", 0, 0, 0.4935], ["Ir", "3a", 0, 0, 0.1225], ["Ir", "3a", 0, 0, 0.6214], ["Ir", "3a", 0, 0, 0.8727], ["Sn", "3a", 0, 0, 0.2513], ["Sn", "3a", 0, 0, 0.744]], "relaxed_in": "r²SCAN", "starting_structure": "a calculated one, made by putting other elements into a structure from the Materials Project or the Crystallography Open Database and relaxing it with the learned potential PET-OMat"}, "ground_state": {"method": "r²SCAN", "program": "dft", "energy_above_hull_meV_per_atom": 77, "magnetic_order": "ferromagnetic"}, "notes_on_the_results": {"notes": ["At Sn1 the calculation gives a contact hyperfine field of +19.5 T, counted as positive along the crystal's net spin moment.", "At Sn2 the calculation gives a contact hyperfine field of +33.2 T, counted as positive along the crystal's net spin moment.", "By Löwdin's projections, Sn1's valence shell holds 1.30 s and 2.96 p electrons, of which the p orbital along the axis of Vzz holds 0.96 electrons, and the two across it 1.00 each on average; Sn2's valence shell holds 1.34 s and 2.96 p electrons, of which the p orbital along the axis of Vzz holds 1.00 electrons, and the two across it 0.98 each on average. These counts move charge from anions to cations, so they compare only between sites with like neighbours, and to about 0.03 electron. In our tests an imbalance of under 0.2 electron followed the gradient poorly. In a few test crystals an s electron was worth about +3.6 mm/s of shift, and a p electron −0.4.", "The remaining notes are on the crystal's structure and ground state.", "DFT often gives a metal weak moments that the real one lacks, so this one's may not be real."]}, "run_times": {"this_property": ["r²SCAN single point with electric field gradients, 2 runs (7 atoms, spin-polarised): 55 s (1,372 k-points) and 85 s (2,916 k-points) on 16 vCPUs (AMD EPYC).", "r²SCAN single point (7 atoms, 864 k-points, spin-polarised): 42 s on 16 vCPUs (AMD EPYC).", "Together these used 49 vCPU-minutes."]}}